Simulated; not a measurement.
{"formula": "NdMoO4Br", "space_group": "P-1", "property": "point defect", "of": {"defect": "Mn on Mo's site", "site": ["Mo", "2i", 0.2343, 0.8191, 0.1341]}, "method": {"name": "HSE06 supercell at one k-point, with the atoms held where r²SCAN left them after a search in PBEsol, and corrected for its size", "program": "VASP 6.6.1, with our DFT code for the band gap and the permittivities, and pydefect 0.10.1 for the correction", "known_error": "Twelve levels of V to Ni in five semiconductors, none an oxide or halide, lay 0.2 eV too near the valence band on average and up to 0.75."}, "notes": ["Where Mn has a partly filled d or f shell, its levels are less sure, since its structures and spins come from semilocal functionals, and a hybrid too can misplace such a shell.", "Only the nearest neighbours are listed, so longer bonds may be left out.", "The remaining notes are on the crystal's structure and ground state.", "Nd is calculated as trivalent, with its 4f electrons held in the core, so their moment and levels are left out. Its PAW file is pslibrary's, regenerated with an added f projector that was set by agreement with VASP.", "The gap in r²SCAN is usually too narrow, but the 4f levels that are left out, above all Pr's and Tb's, can really lie inside a wide gap, and make the real one narrower still."], "caution": "Some of these results are doubtful; see the notes after them.", "values": {"host_band_gap_eV": 3.06, "stable_charges": [0, -1, -2], "transition_levels": [{"charges": "0/-1", "above_valence_band_eV": 0.43, "below_conduction_band_eV": 2.64}, {"charges": "-1/-2", "above_valence_band_eV": 2.21, "below_conduction_band_eV": 0.86}]}, "structure": {"cell": {"a": 6.975, "b": 7.435, "c": 11.295, "alpha": 106.49, "beta": 106.85, "gamma": 92.25}, "sites": [["Nd", "2i", 0.1032, 0.3577, 0.2319], ["Nd", "2i", 0.1428, 0.1256, 0.731], ["Mo", "2i", 0.2343, 0.8191, 0.1341], ["Mo", "2i", 0.2745, 0.5895, 0.6314], ["O", "2i", 0.109, 0.021, 0.1794], ["O", "2i", 0.1246, 0.6628, 0.1994], ["O", "2i", 0.1635, 0.7932, 0.6972], ["O", "2i", 0.1761, 0.7326, 0.9652], ["O", "2i", 0.1815, 0.509, 0.4612], ["O", "2i", 0.19, 0.4295, 0.7025], ["O", "2i", 0.4629, 0.3683, 0.3218], ["O", "2i", 0.4957, 0.8685, 0.2066], ["Br", "2i", 0.2449, 0.0338, 0.4827], ["Br", "2i", 0.3056, 0.288, 0.0196]], "relaxed_in": "r²SCAN", "starting_structure": "a calculated one from the Materials Project"}, "ground_state": {"method": "r²SCAN", "program": "our DFT code", "energy_above_hull_meV_per_atom": 0, "magnetic_order_without_4f_moments": "none"}, "notes_on_the_results": {"notes": ["Charges from +1 to −3 were calculated, in a supercell of 56 atoms whose images lie 10.0 Å apart. There, at one mean-value k-point, away from Γ, VASP relaxed 26 defect structures with PBEsol, and then, with r²SCAN, the best at each charge that the defect held. A relaxation stops, often at its first step in the second functional, once it is predicted to gain under 4 meV more in the first or 8 meV in the second, and that gain is counted. One that runs out of steps may have up to 50 meV left. The size correction (after Kumagai and Oba) uses a static permittivity of 8.5 to 10.4 by axis. Of two sites it is on the one that is lowest at a charge of +1, by 0.03 eV in PBEsol. Its other charges were started only there, and on another site its levels may differ.", "VASP then ran HSE06 on five of the defect's structures and on the perfect cell, with the atoms held. Those are the states that were stable in r²SCAN or might become so, with any other spin that lay lowest in PBEsol but that neither of the two could hold, and the hybrid hasn't tested any other charge. The valence-band top is the perfect cell's highest level, moved by r²SCAN's step from its k-point to the true top, and the gap of 3.1 eV is HSE06's by our DFT code. The 4f electrons of Nd are held in the core, so any band edge, level or trapping that they would bring is left out.", "As the Fermi level rises through the gap, the defect's charge goes from 0 to −1, then −2. (0/−1) lies 0.43 eV above the valence-band top and 2.64 eV below the conduction-band bottom. (−1/−2) lies 2.21 eV above the valence-band top and 0.86 eV below the conduction-band bottom. No positive state was found to be stable in the gap.", "Counting from the valence-band top, the study from r²SCAN's energies, in the same gap, has (+1/0) at 0.12 eV; (0/−1) at 0.91 eV; (−1/−2) at 2.74 eV.", "At a charge of 0, with one unpaired electron and 81% of the atoms' spin on one Mn, it has 4 O at 1.62 to 1.70 Å, where Mo had 4 O at 1.74 to 1.80 Å. At a charge of −1, with two unpaired electrons and 94% of the atoms' spin on one Mn, it has 4 O at 1.66 to 1.75 Å, where Mo had 4 O at 1.74 to 1.80 Å. At a charge of −2, with three unpaired electrons and 96% of the atoms' spin on one Mn, it has 4 O at 1.72 to 1.88 Å, where Mo had 4 O at 1.74 to 1.80 Å.", "At a charge of −2, HSE06 leaves a force of 0.8 eV/Å, net of any in the perfect cell, on an atom, so that state might gain up to some tenths of an eV by relaxing.", "In the study in r²SCAN, the last electron at a charge of −2 is bound hardly more deeply, if at all, than one that traps itself in the perfect crystal, which gains 0.67 eV with its self-interaction avoided. So it may belong or pass to the host, and that charge may not be stable. In such a compound of Mo, HSE06's gap may be too wide as well as too narrow, and the levels' depths err with it.", "Another form of this crystal is 2 meV per atom lower, so this one may be unstable to a distortion that this supercell can't hold."]}, "run_times": {"this_property": ["Our DFT code, r²SCAN single point (28 atoms, 24 k-points): 8 s on 16 vCPUs (AMD EPYC).", "Our DFT code, HSE06 single point with band energies (28 atoms, 24 k-points, bands at 3 k-points): 5.3 min on 32 vCPUs (Intel Xeon).", "Our DFT code, r²SCAN single point with band energies (28 atoms, 48 k-points, bands at 4 k-points): 14 s on 16 vCPUs (AMD EPYC).", "Our DFT code, r²SCAN DFPT Γ-point phonons, permittivity and Born charges with their ground state (28 atoms, 36 k-points, 144-point k-mesh for the field's response in a reduced basis): 98 min on 16 vCPUs (AMD EPYC).", "pydefect, finite-size charge corrections, 31 runs: 2 to 4 s each on 4 vCPUs, summing to 69 s.", "Its runs, timed or not, include those on the perfect crystal, and the semilocal search for the defect's structures."]}}